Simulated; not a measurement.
{"formula": "Zr2Co3Ru", "space_group": "R-3m", "property": "magnetocrystalline anisotropy and orbital moments", "method": {"name": "r²SCAN with spin–orbit coupling, in the projected form, by second variation, summed by tetrahedra, without the spins' canting", "program": "dft", "known_error": "On 20 ferromagnetic metals in our tests, given their measured structures and orders, it had the measured easy direction for 16 and the anisotropy constant within a factor of two for 10, but another order can reverse its sign. r²SCAN has no unique form for spins that can tilt. On 60 random magnets with small cells, in the DFT code but with smearing, older PAW data and coarser k-meshes, the spin–orbit part in its multicollinear form, which we trust less, differed from the projected form's by a median of 21%, and had the other sign for 6."}, "notes": ["The anisotropy is for 0 K, and includes the dipolar energy. We haven't tested the orbital moments against measurements.", "The remaining notes are on the crystal's structure and ground state.", "r²SCAN puts the magnetic metals Cr, Fe and Co too low in energy beside many of their compounds, so one that has been made can seem unstable, most of all where that element is among its competing phases.", "r²SCAN can give a metal moments that are too large, or that the real one lacks, and can choose the wrong order."], "values": {"anisotropy_constant_MJ_per_m3": -0.56, "anisotropy_energy_meV_per_magnetic_atom": -0.1, "easy_plane_at_right_angles_to": "c", "direction_is_clear_of_the_k_point_error": true, "field_that_turns_it_out_of_the_plane_T": 2.8, "spin_magnetisation_T": 0.5, "orbital_moments_μB": {"spins along c": {"Zr": -0.022, "Co": 0.077, "Ru": 0.038}, "spins along a": {"Zr": -0.023, "Co": 0.087, "Ru": 0.027}}}, "structure": {"cell": {"a": 4.922, "c": 12.582}, "sites": [["Zr", "6c", 0, 0, 0.3766], ["Co", "9d", 0.5, 0, 0.5], ["Ru", "3a", 0, 0, 0]], "relaxed_in": "r²SCAN", "starting_structure": "a calculated one from the Alexandria database"}, "ground_state": {"method": "r²SCAN", "program": "dft", "energy_above_hull_meV_per_atom": 99, "magnetic_order": "ferromagnetic"}, "notes_on_the_results": {"notes": ["Spin–orbit coupling is added to the collinear state by second variation. In r²SCAN the spin moments within atomic spheres are Zr −0.33, Co 1.55, Ru 0.51 μB. The magnetic atoms are taken to be those of Co.", "The spins lie in the plane at right angles to c. Along c they cost 0.102 meV per magnetic atom more, so K = −0.56 MJ/m³, to within about 0.04 from the k-points and how they are summed.", "In meV per magnetic atom, the energy along a less that along c is made of −0.069 from spin–orbit coupling in second variation with smearing, −0.016 from removing the smearing and −0.016 from the dipolar fields between the atoms (without a sample's shape). Half the change in each element's spin–orbit energy is Zr −0.007, Co −0.016, Ru −0.050. That splits what two elements cause together equally between them, and would add up to the first part if second order were exact.", "Orbital moments are means over a site's atoms, projected on orthogonalised (Löwdin) atomic orbitals, in second variation, and positive where parallel to the atom's spin.", "As a magnet it has no easy axis, and so no magnetic hardness.", "The dipolar part is summed over the spin density of the run without spin–orbit coupling. It leaves out each atom's field on itself, taking an atom to be all the points that lie nearest to it.", "In its projected form, r²SCAN sees the spin density only along the direction that is being tested, so a tilt of the spins away from that direction has no exchange field. Symmetry lets the spins cant when they lie along some of these directions. The projected form leaves out the energy of that canting, which can exceed the whole anisotropy, and reverse its sign.", "The finest k-mesh has 3,456 points. The directions' energies are summed on it by tetrahedra, which have no smearing but converge more slowly with the k-mesh. The density, the spin and orbital moments and the elements' shares have a Gaussian smearing of 0.1 eV. The PAW data and the cutoff, of 561 eV, are the defaults of the DFT code."]}, "run_times": {"this_property": ["r²SCAN single point (6 atoms, 432 k-points, spin-polarised): 40 s on 4 vCPUs (Intel Xeon).", "NumPy and SciPy, dipolar sum over the spin density: 9 s on 4 vCPUs (Intel Xeon).", "r²SCAN single point with force-theorem magnetic anisotropy, continued from the converged state (6 atoms, 432 k-points, 3,456-point k-mesh for the non-self-consistent bands, spin-polarised): 4.7 min on 4 vCPUs (Intel Xeon).", "Together these used 22 vCPU-minutes."]}}